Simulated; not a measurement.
{"formula": "Y3Pd2Sn3", "space_group": "P-62m", "property": "optical response and colour of a metal", "method": {"name": "r²SCAN", "program": "dft", "known_error": "In our tests on 21 metals, its reflectance near 633 nm missed the measured one by 4 percentage points in the median, but by 19 to 28 in copper, TiN and AuAl₂, and in an earlier test by 38 in VN."}, "notes": ["The spectrum is that of independent particles, without local fields or spin–orbit coupling. The free electrons' damping isn't calculated, but taken as 0.1 eV. The transitions between bands are smeared by 0.1 eV, and their lifetimes, which would smooth peaks and dips, are left out.", "A reflectance is a flat surface's at normal incidence, and the colour is that of its mirror reflection in daylight. They and ε are means over polarisations. The film is free-standing and has that mean ε, and the sunlight is AM1.5G. The sphere is far smaller than the wavelength, and a value for a range is a mean over photon energy.", "The lowest plasmon is taken as the first energy at which ε₁ rises through zero with an ε₂ under 2, or under 5 if that zero is sharp. The strongest peak of energy loss can lie far higher. Over 8 eV ε₁ often grazes zero, so the plasmon can be many eV wide, and another zero could have counted. Its energy hasn't been tested against measurement."], "caution": "The crystal's structure or ground state is in some doubt; see the notes after the results.", "structure": {"cell": {"a": 7.613, "c": 3.747}, "sites": [["Y", "3f", 0.399, 0, 0], ["Pd", "2d", "1/3", "2/3", 0.5], ["Sn", "3g", 0.7471, 0, 0.5]], "relaxed_in": "r²SCAN", "starting_structure": "a calculated one from the Alexandria database"}, "values": {"unscreened_plasma_energy_of_free_electrons_eV": 4.22, "least_unscreened_plasma_energy_over_polarisations_eV": 3.24, "polarisation_of_plasmon_and_onset": "along c", "lowest_plasmon_eV": 14.14, "interband_onset_eV": null, "reflectance_percent": {"450 nm": 47, "550 nm": 47, "633 nm": 57, "650 nm": 58}, "permittivity_at_633_nm": {"ε1": -3.3, "ε2": 16}, "interband_ε2": {"0.5 eV": 66, "0.75 eV": 71, "1 eV": 38, "1.25 eV": 25, "1.5 eV": 21, "2 eV": 15, "3 eV": 14, "5 eV": 6.5}, "plasmonic_quality_−ε1/ε2_at_633_nm": 0.21, "colour_CIELAB": {"L*": 76, "a*": 5, "b*": 1, "C*": 6}, "sunlight_absorbed_by_an_opaque_piece_percent": 39, "daylight_through_a_10_nm_film_percent": 30, "width_of_hyperbolic_range_eV": 0.0, "absorption_of_a_small_sphere_in_water_um2_per_um3": {"400 to 700 nm": 18, "700 to 1350 nm": 4.9}, "mean_interband_ε2_from_800_to_2500_nm": 44}, "ground_state": {"method": "r²SCAN", "program": "dft", "energy_above_hull_meV_per_atom": 77, "magnetic_order": "none"}, "notes_on_the_results": {"notes": ["The free electrons' plasma energy is 4.22 eV (3.2 across c and 5.7 along c). The plasmon is given for light polarised along c, where the crystal conducts best. That polarisation's ε₁ first rises through zero at 2.25 eV, but with an ε₂ of 8.4 that is too damped to count as a plasmon. The lowest zero that is sharp, or has little loss, is the plasmon at 14.14 eV.", "Up to 8 eV, the mean ε₂ of the transitions between bands has a local peak of 73 at 0.6 eV. For light polarised along c, the ε₂ of the transitions between bands is already over 1 at 0.3 eV, the lowest energy that is looked at, so no onset is given. A clear window, in which it stays under 1 just above the plasmon, is looked for only where the plasmon lies under 5 eV.", "At 633 nm, depending on the polarisation, it reflects 55% across c and 60% along c, a contrast of 4 points by the unrounded values.", "The absorption of a small sphere of it in water has no strong, clear peak between 0.5 and 5 eV, but rises to 84 μm² per μm³ by 5 eV. The sphere's plasmon needs ε₁ near −3.5 and a small ε₂.", "From 0.35 eV to 0.75 eV, ε₁ is negative for one polarisation and positive for another, and that is the widest of several such stretches. But to count as hyperbolic it has to be larger in size than ε₂ in both, and no such range is 0.05 eV wide. Within that stretch it comes nearest at 0.44 eV, where ε is 26 + 63i across c and −78 + 93i along c.", "The remaining notes are on the crystal's structure and ground state.", "Another structure of this formula, one built by analogy with a form of Y₃Pd₂Si₃, in space group Cmcm, lies 70 meV per atom below the crystal."]}, "run_times": {"this_property": ["r²SCAN single point with independent-particle optics (8 atoms, 432 k-points, 137 bands, k·p interpolation between the k-points): 3.0 min on 4 vCPUs (Intel Xeon)."]}}